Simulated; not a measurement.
{"formula": "CsCaInO3", "space_group": "Cmcm", "property": "effective masses", "method": {"name": "r²SCAN without spin–orbit coupling or phonons, as the bare bands' conductivity masses, averaged over each edge's carriers at 300 K", "program": "The DFT code and BoltzTraP2 26.3.1", "known_error": "In our tests against HSE06 with spin–orbit coupling, r²SCAN's mean masses were 8% off for the electrons of 12 semiconductors and 13% off for the holes of nine, which were mostly too light."}, "notes": ["A carrier's mass is the harmonic mean over directions.", "The distance to the next band is the least at one k-point, among the states within 0.1 eV of the edge.", "Spin–orbit coupling on its heavy atoms can change the masses markedly.", "Values are capped at 50 mₑ. A heavier mass is only rough, and the interpolation's noise can make it far too light.", "Coordinates of k are in the reciprocal axes of the conventional cell.", "The remaining notes are on the crystal's structure and ground state.", "The gap in r²SCAN is typically 20 to 30% too narrow, by our tests."], "values": {"electron_mass_mₑ": 0.41, "electron_masses_by_direction_mₑ": {"along b": 0.36, "along c": 0.42, "along a": 0.46}, "electron_density_of_states_mass_mₑ": 0.4, "effective_density_of_conduction_states_at_300_K_per_cm3": 6.4e+18, "conduction_bottom_at": "Γ", "distance_to_the_next_conduction_band_eV": 2.21, "hole_mass_mₑ": 1.7, "hole_masses_by_direction_mₑ": {"along c": 0.94, "along a": 1.4, "along b": "over 50"}, "hole_density_of_states_mass_mₑ": 7.2, "effective_density_of_valence_states_at_300_K_per_cm3": 4.9e+20, "valence_top_at": "zone-boundary point k = (0, 1, 0)", "distance_to_the_next_valence_band_eV": 0.0}, "structure": {"cell": {"a": 6.051, "b": 11.569, "c": 6.027}, "sites": [["Cs", "4c", 0, 0.2468, 0.25], ["Ca", "4c", 0, 0.9266, 0.25], ["In", "4c", 0, 0.5606, 0.25], ["O", "4c", 0, 0.737, 0.25], ["O", "8e", 0.2635, 0, 0]], "relaxed_in": "r²SCAN", "starting_structure": "a calculated one from the Alexandria database"}, "ground_state": {"method": "r²SCAN", "program": "dft", "energy_above_hull_meV_per_atom": 2, "magnetic_order": "none"}, "notes_on_the_results": {"notes": ["The valence band comes within 0.02 eV of its top at Γ too.", "Holes, whose edge lies at the zone-boundary point k = (0, 1, 0): 0.94 mₑ along c, 1.35 along a and 94 along b, with a harmonic mean of 1.66. Their band comes within 0.02 eV of that edge at Γ, where the gap counts as direct. Their density-of-states mass, with all bands and valleys, is 7.23 mₑ. At the edge's own wavevector, the next band lies 0.03 eV lower. Among the states within 0.1 eV of the edge, that vertical distance falls to zero."]}, "run_times": {"this_property": ["r²SCAN single point with band energies, 2 runs (12 atoms, 48 k-points): 9 s (bands at 1 k-point) and 15 s (bands at 58 k-points) on 4 vCPUs (Intel Xeon).", "r²SCAN single point with band energies, 5 runs (12 atoms, 48 k-points): from 11 s (bands at 320 k-points) to 21 s (bands at 258 k-points) on 16 vCPUs (Intel Xeon), summing to 78 s.", "BoltzTraP2, band interpolation and Boltzmann transport (12 atoms, 5 bands, 811 irreducible k-points): 20 s on 4 vCPUs (AMD EPYC).", "Together these used 24 vCPU-minutes."]}}